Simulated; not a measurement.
{"formula": "MgNi2AsO6", "space_group": "P1", "property": "lattice thermal conductivity", "of": {"temperature_K": 300}, "method": {"name": "the phonons' Boltzmann equation with three-phonon, four-phonon and isotope scattering but none by spins, and wave-like tunnelling between branches, on forces from r²SCAN+U", "program": "The DFT code, phono3py 4.13 and FourPhonon 1.3, with our own scripts for the force constants", "known_error": "In our test of r²SCAN near 300 K on 44 crystals that are bonded in three dimensions, it lay typically 13% above single crystals' measured values and 50% above polycrystals', and one in ten was off by a factor of 2. None of those was a metal or a magnet, or held hydrogen."}, "notes": ["The conductivity is a mean over directions, for the perfect lattice as it is at 0 K, whether or not that survives to this temperature.", "The force constants were fitted to the forces in 142 randomly displaced supercells, with Born charges found by perturbation theory with PBEsol+U, on the crystal as relaxed in that, with a U of 6.2 eV on Ni.", "The forces are those of the antiferromagnetic state that was calculated, at 0 K. Heat that the spins carry is left out, and so is their scattering of phonons. That scattering would lower the lattice's part, above all where the spins are disordered. In our test at 300 K, MnF₂, MnO and MnTe, and NiO and Fe₂O₃ with a U, came out at 0.7 to 1.4 times their measured conductivities, but Cr₂O₃ at 3.4 times.", "The strongest bonds set the cubic forces' share, which says little of a loosely held atom.", "The carriers' medians are weighted by the heat that each mode carries, and that of the free path needn't be the product of the other two. These medians follow whichever modes still carry the heat, so more scattering can raise them.", "Branches are counted from the lowest at each wavevector.", "The phonons' mesh has 891 wavevectors, and a listed mode's share of the heat is that of all its equivalent wavevectors together. The modes nearest Γ also stand for the longer waves that the mesh misses, so their shares, and those of the lowest frequencies, depend on the mesh.", "Tunnelling between branches is in the conductivity, and is left out of the shares of the heat and of the medians.", "The crystal is taken as perfectly ordered, and any mixing of its elements on one kind of site, as in a solid solution, would usually lower the conductivity, and greatly if their masses differ widely.", "An element's sites are numbered in the order in which the structure lists them.", "The heat capacity and the diffusivity too are the vibrations' alone.", "Wavevectors q are in the reciprocal axes of the conventional cell.", "The remaining notes are on the crystal's structure and ground state.", "In our tests on oxides of divalent Mn or Ni, the gap in r²SCAN with a U was mostly too narrow, by up to 1.8 eV.", "r²SCAN+U can choose the wrong magnetic order, or give one to a crystal that really has none."], "values": {"conductivity_W_per_m_K": 15, "conductivity_by_axis_W_per_m_K": {"a": 16, "b": 16, "c": 15}, "principal_conductivities_W_per_m_K": [14, 16, 16], "isotopically_pure_conductivity_W_per_m_K": 16, "conductivity_in_100_nm_grains_W_per_m_K": 8.8, "conductivity_by_axis_within_one_100_nm_grain_W_per_m_K": {"a": 9.2, "b": 9.3, "c": 8.4}, "frequency_below_which_heat_is_carried_in_100_nm_grains_cm-1": {"50%": 118, "90%": 243}, "percent_of_heat_by_the_lowest_three_branches_in_100_nm_grains": 84, "lattice_thermal_diffusivity_mm2_per_s": 4.9, "isochoric_heat_capacity_MJ_per_m3_K": 3.12, "heat_carriers": {"median_free_path_nm": 61, "median_speed_km_per_s": 4.1, "median_lifetime_ps": 13, "percent_of_heat_capacity_that_carries_half_the_heat": 0.82}, "frequency_below_which_heat_is_carried_cm-1": {"50%": 93, "90%": 178}, "percent_of_heat_by_frequency_cm-1": {"0 to 50": 16, "50 to 100": 38, "100 to 150": 29, "150 to 200": 9, "200 to 250": 3, "250 to 300": 2, "over 300": 3}, "percent_of_heat_by_branch": {"1": 25, "2": 35, "3": 31, "4": 1, "5": 1, "6": 1, "7 to 30": 6}, "modes_that_carry_the_most_heat": [{"branch": 3, "at": "q = (0, 0, 1/9)", "equivalent_wavevectors": 2, "frequency_cm-1": 61, "speed_km_per_s": 7.3, "lifetime_ps": 61, "percent_of_heat": 3.7}, {"branch": 3, "at": "q = (1/11, 0, 0)", "equivalent_wavevectors": 2, "frequency_cm-1": 57, "speed_km_per_s": 7.7, "lifetime_ps": 48, "percent_of_heat": 3.0}, {"branch": 3, "at": "q = (1/11, 1/9, 0)", "equivalent_wavevectors": 2, "frequency_cm-1": 69, "speed_km_per_s": 7.8, "lifetime_ps": 37, "percent_of_heat": 2.8}, {"branch": 1, "at": "q = (1/11, 0, −1/9)", "equivalent_wavevectors": 2, "frequency_cm-1": 40, "speed_km_per_s": 4.4, "lifetime_ps": 92, "percent_of_heat": 1.9}, {"branch": 3, "at": "q = (0, 1/9, 1/9)", "equivalent_wavevectors": 2, "frequency_cm-1": 69, "speed_km_per_s": 7.6, "lifetime_ps": 28, "percent_of_heat": 1.9}, {"branch": 2, "at": "q = (1/11, 0, −1/9)", "equivalent_wavevectors": 2, "frequency_cm-1": 43, "speed_km_per_s": 4.4, "lifetime_ps": 74, "percent_of_heat": 1.6}, {"branch": 2, "at": "q = (0, 1/9, 0)", "equivalent_wavevectors": 2, "frequency_cm-1": 46, "speed_km_per_s": 4.5, "lifetime_ps": 69, "percent_of_heat": 1.5}, {"branch": 2, "at": "q = (1/11, 1/9, 1/9)", "equivalent_wavevectors": 2, "frequency_cm-1": 42, "speed_km_per_s": 4.4, "lifetime_ps": 65, "percent_of_heat": 1.4}], "heat_capacity_weighted_anharmonic_linewidth_percent_of_frequency": 1.2, "cubic_forces_at_classical_thermal_displacements_percent_of_harmonic": 13, "four_phonon_percent_of_heat_carrying_phonons_scattering": 3, "tunnelling_percent_of_conductivity": 2}, "structure": {"cell": {"a": 4.877, "b": 4.923, "c": 5.313, "alpha": 62.86, "beta": 89.86, "gamma": 61.36}, "sites": [["Mg", "1a", 0, 0, 0], ["Ni", "1a", 0.2855, 0.4315, 0.8617], ["Ni", "1a", 0.7953, 0.4058, 0.3982], ["As", "1a", 0.4813, 0.0283, 0.4575], ["O", "1a", 0.0995, 0.4917, 0.203], ["O", "1a", 0.2298, 0.9185, 0.6738], ["O", "1a", 0.4013, 0.9211, 0.191], ["O", "1a", 0.5911, 0.1984, 0.6601], ["O", "1a", 0.6886, 0.2201, 0.1991], ["O", "1a", 0.8517, 0.5664, 0.6527]], "relaxed_in": "r²SCAN+U (U = 2.4 eV on Ni)", "starting_structure": "a calculated one from the Alexandria database"}, "ground_state": {"method": "r²SCAN+U", "program": "dft", "energy_above_hull_meV_per_atom": 47, "magnetic_order": "antiferromagnetic"}, "notes_on_the_results": {"notes": ["The direction of the lowest principal value lies 18° from the normal to a and b.", "The conductivity would be 3% higher without four-phonon scattering, and unchanged in the relaxation-time approximation.", "Our own correction for the longest sound waves, which phono3py's mesh samples poorly, gives 15% of the conductivity.", "The grains' walls are taken to scatter every phonon. The conductivity in grains includes 0.27 W/(m K) of tunnelling, which was calculated again with the walls' scattering added to the modes' widths. The values by axis within one grain include tunnelling.", "By the fitted force constants, the lowest optical mode at Γ is 207 cm⁻¹, with 69% of its kinetic energy on Ni (39% on Ni1 and 30% on Ni2), 13% on Mg and 11% on As; and the lowest mode of the waves that double the cell, at q = (0, 0, 1/2), is 116 cm⁻¹, with 39% of its kinetic energy on As, 36% on Ni (29% on Ni2) and 23% on O. A mode can be low because its atoms are heavy, so these shares needn't show which atom is held most loosely.", "A separate calculation of its harmonic spectrum, by frozen waves, found no imaginary mode at its own wavevectors."]}, "run_times": {"this_property": ["Drawing of randomly displaced supercells: 3 s on 4 vCPUs (AMD EPYC).", "r²SCAN+U single point, 146 runs (spin-polarised): from 17 s (60 atoms, 12 k-points) to 2.8 min (100 atoms, 18 k-points) on 16 vCPUs, summing to 2.7 h.", "PBEsol+U single point, 4 runs (20 atoms, spin-polarised): from 20 s (32 k-points, light settings) to 37 s (60 k-points) on 4 vCPUs (Intel Xeon), summing to 1.9 min.", "PBEsol+U single point, 2 runs (20 atoms, spin-polarised): 27 s (200 k-points) and 58 s (256 k-points) on 16 vCPUs (Intel Xeon).", "PBEsol+U search for the lowest filling of the orbitals, 2 runs (20 atoms, 18 k-points, spin-polarised, light settings): 22 to 45 s each on 4 vCPUs (Intel Xeon).", "PBEsol+U relaxation (20 atoms, 96 k-points, spin-polarised, 7 steps): 37 s on 16 vCPUs (Intel Xeon).", "PBEsol+U single point with band energies, 2 runs (20 atoms, 200 k-points, spin-polarised): 42 s (bands at 59 k-points) and 2.5 min (bands at 356 k-points) on 16 vCPUs (Intel Xeon).", "PBEsol+U DFPT permittivity and Born charges with their ground state (20 atoms, 200 k-points, further k-points of its own for the field's response, spin-polarised): 2.6 min on 16 vCPUs (Intel Xeon).", "phono3py and FourPhonon, phonon Boltzmann transport with three-phonon scattering and randomly sampled four-phonon processes, after a fit of force constants to given forces (10 atoms, 891 three-phonon q-points): 17 min on 16 vCPUs (AMD EPYC).", "Together these used 50 vCPU-hours."]}}